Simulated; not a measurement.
{"formula": "HfO2", "space_group": "Pca2_1", "property": "point defect", "of": {"defect": "interstitial Na"}, "method": {"name": "r²SCAN supercell at one k-point, searched from several starting structures in PBEsol, relaxed in VASP, given its energies by single points in our DFT code, corrected for its size, and set against HSE06's band edges, with VASP's changes of energy in a larger supercell of 192 atoms", "program": "VASP 6.6.1 for the supercells' structures, with our DFT code for their energies, our DFT code for the band edges and the permittivity, and pydefect 0.10.1 for the correction", "known_error": "This sort of defect wasn't checked systematically, but donors' levels deeper than 0.1 eV were 0.4 eV from measured ones on average, and anion vacancies' 0.6 eV; formation energies were 0.5 eV off for Schottky and Frenkel pairs, nearly all in halides, and a like calculation of neutral oxygen vacancies was 0.8 eV off; those tests had no larger supercell. All those tests but the oxygen vacancies' had VASP's energies for the supercells, and not our DFT code's. The cells weren't relaxed again in our DFT code, which would usually change the energies only slightly."}, "notes": ["Charges from +1 to −1 were calculated, in a supercell of 96 atoms whose images lie 10.5 Å apart. There, at one mean-value k-point, away from Γ, VASP relaxed 16 defect structures with PBEsol, and then, with r²SCAN, the best at each charge that the defect held. A relaxation stops, often at its first step in the second functional, once it is predicted to gain under 4 meV more in the first or 8 meV in the second, and that gain is counted. One that runs out of steps may have up to 50 meV left. The size correction (after Kumagai and Oba) uses a static permittivity of 19 to 24 by axis.", "Only its likeliest places were calculated, so a lower one may have been missed. Only the nearest neighbours are listed, so longer bonds may be left out. HSE06 often makes so wide a gap too narrow, by a few tenths of an eV or, in the widest, by over 2 eV, so levels may lie further from one edge or both than is given, and one just inside the true gap may be missed. The edges' error also passes into the formation energies of charged states, and of those with a shallow or localised carrier.", "The remaining notes are on the crystal's structure and ground state.", "The gap in r²SCAN is typically 20 to 30% too narrow, by our tests."], "caution": "Some of these results are doubtful; see the notes after them.", "structure": {"cell": {"a": 5.247, "b": 5.031, "c": 5.06}, "sites": [["Hf", "4a", 0.0325, 0.233, 0], ["O", "4a", 0.133, 0.43, 0.3602], ["O", "4a", 0.2321, 0.9611, 0.7499]], "relaxed_in": "r²SCAN", "starting_structure": "a calculated one from the Materials Project"}, "values": {"host_band_gap_eV": 6.08, "stable_charges": [1], "further_charges_may_be_stable": true, "transition_levels": [], "formation_energy_with_fermi_level_at_valence_band_top_eV": {"+1": -0.56}, "formation_energy_with_fermi_level_in_mid_gap_eV": 2.48, "growth_for_these_energies": {"favours_the_defect": "most", "chemical_potentials_from_elements_at_0_K_eV": {"Na": -0.05}, "in_equilibrium_with": ["solid Hf₆O (structure by analogy)", "solid Na₂HfO₃ (structure by analogy)"]}}, "ground_state": {"method": "r²SCAN", "program": "our DFT code", "energy_above_hull_meV_per_atom": 20, "magnetic_order": "none"}, "notes_on_the_results": {"notes": ["Aligned by the mean electrostatic potential, HSE06's valence-band top lies 0.71 eV below r²SCAN's, and its conduction-band bottom 0.47 eV above r²SCAN's, whose gap is 4.90 eV with the supercell's settings. These values leave out spin–orbit coupling, which narrows the ground state's gap by 0.05 eV. Unless it is said below, a deep level stays put while those edges move, so its depth changes by that edge's shift.", "The formation energies and levels are from single points in our DFT code with r²SCAN, at the same k-point, on the structures that VASP relaxed: the perfect cell's and the defect's at charges of +1, 0 and −1, and also as the trapped electron distorts it. The elements' energies are our DFT code's too, as the chemical potentials are. The structures, the spins, the orbitals that decide which states count, the changes in the larger supercell and the relaxation that follows a capture are VASP's. So are r²SCAN's own gap and band edges above.", "With r²SCAN, VASP also relaxed the states that are stable or nearly so in a larger supercell, of 192 atoms whose images lie 14.3 Å apart, and corrected them likewise. That changed their energies by 0.00 eV at +1, −0.04 eV at 0, −0.05 eV at 0 with the electron trapped and 0.00 eV at −1. The results include those changes, while the structures, the relaxation that follows a capture and any other state's energy are the first cell's. Counting from the valence-band top, the first cell alone gave (+1/−1) at 5.19 eV. Not all of that is settled.", "At a charge of +1, it has 6 O at 1.99 to 2.28 Å. At a charge of −1, it has 5 O at 2.01 to 2.33 Å.", "From its element at 0 K, whatever else that would form, it costs 0.05 eV less.", "The following capture's numbers are only for information, and aren't settled, since the energy of one of its two charges isn't. At a charge of 0 the defect can capture a hole from the valence-band top, which frees 5.23 eV. The atoms then move, by 4.3 amu^½ Å in mass-weighted distance, and give 1.34 eV to phonons, so the emission peaks at 3.90 eV. Of that relaxation, 0.30 eV is the correction for the cell's size, mostly for the ions' polarisation beyond it. The motion and its forces are only those within the cell. By the forces that set off that motion, the phonons' mean energy is 54 meV, and so the Huang–Rhys factor is 25. That makes the band 0.63 eV wide at half its height in the cold, and 0.71 eV at 300 K. The two states' parabolas cross 2.8 eV up, which is the classical barrier to capture without light. Any error in HSE06's gap passes into these energies. This capture is at the level (+1/0), 5.23 eV above the valence-band top and 0.85 eV below the conduction-band bottom. That isn't among the levels above, since the state at a charge of 0 misses being stable by 0.04 eV where it comes nearest. In that state the electron traps itself. It is shared by two Hf, which close from 3.33 to 3.07 Å and hold 46% and 21% of its orbital.", "At a charge of −1 the defect has more electrons than its kind usually holds. The extra electrons may be trapped on the host's atoms beside it, and no run shows whether they would be lower if trapped far away.", "A charge more negative than 0 would be unusual for this defect, and isn't counted. Whether a charge more negative than +1 is stable isn't known, since that turns on an energy that this method can't give.", "These numbers aren't settled, and are only for information. With the Fermi level at the valence-band top, the formation energy came out at 4.67 eV at a charge of 0 and 9.83 eV at −1. Counted from the valence-band top, the runs put the level (+1/−1) at 5.19 eV.", "O₂ is taken as no richer than at 1000 K and 1 bar, and all else is at 0 K. With the Fermi level less than 0.56 eV above the valence-band top its energy is below zero, so it would form until it had pushed the Fermi level back.", "The functionals r²SCAN and HSE06 agree that this defect can turn positive (a donor level), and that it is stable at a charge of +1. A level counts here however deep it is, and needn't dope the crystal. Further charges may be stable in each. These results aren't independent: the hybrid starts from r²SCAN's structures and spins and tries no other charge, and r²SCAN takes HSE06's band edges. The defect wasn't calculated in DD-RSH-CAM. The programs differ too, since r²SCAN's energies are our DFT code's and a hybrid's are VASP's, which can account for part of any disagreement.", "The remaining notes are on the crystal's structure and ground state.", "The crystal lies 20 meV per atom above another structure of this formula, a measured one (COD 1528988) in space group P2_1/c."]}, "run_times": {"this_property": ["Our DFT code, r²SCAN single point, 6 runs: from 13 s (12 atoms, 96 k-points) to 5.5 min (97 atoms, 1 k-point, spin-polarised) on 4 vCPUs, summing to 12 min.", "Our DFT code, HSE06 single point with band energies (12 atoms, 36 k-points, bands at 10 k-points): 60 s on 16 vCPUs (AMD EPYC).", "Our DFT code, r²SCAN single point with band energies, 2 runs (12 atoms, 128 k-points): 17 s (bands at 4 k-points) and 42 s (bands at 18 k-points) on 4 vCPUs.", "Our DFT code, r²SCAN DFPT Γ-point phonons, permittivity and Born charges with their ground state (12 atoms, 96 k-points, further k-points of its own for the field's response): 32 s on 16 vCPUs (AMD EPYC).", "pydefect, finite-size charge corrections, 27 runs: 2 to 7 s each on 4 vCPUs (AMD EPYC), summing to 71 s.", "Its runs, timed or not, include those on the perfect crystal, and any on an element, but not those behind its hull of competing phases."]}}